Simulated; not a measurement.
{"material": "amorphous Hf₈₈La₁₂ oxide", "nominal_atomic_percent": {"Hf": 29.93, "La": 4.08, "O": 65.99}, "how_its_cells_were_made": "The learned potential PET-MAD-S 1.6 cooled 6 melts of about 100 atoms (starting temperature 4400 to 4500 K) at 96 to 99 K/ps, with its pressure corrected to DFT's, to 45% of their starting temperature, and then to 300 K in a few ps. VASP, in r²SCAN+rVV10 without spin, then relaxed each glass's atoms and volume at 0 K. Springs kept the hot anions from pairing. So fast a quench leaves more disorder than a real glass has, and the composition may really crystallise or unmix.", "cell": "Number 2 of 6. One cell's values scatter about the glass's.", "atoms_in_the_cell": {"Hf": 30, "La": 4, "O": 66}, "structure": {"method": "A learned potential's quench, last relaxed in r²SCAN+rVV10 by our DFT code.", "cubic_cell_side_angstrom": 10.772, "positions_angstrom": {"Hf": [[2.31, 9.47, 4.32], [9.33, 1.99, 6.61], [4.7, 8.08, 7.1], [4.38, 7.71, 1.53], [7.44, 1.56, 0.83], [10.08, 0.45, 9.75], [1.35, 5.47, 1.05], [3.74, 6.06, 9.56], [8.84, 3.97, 9.34], [2.66, 0.6, 7.74], [7.73, 9.27, 1.68], [10.06, 7.57, 9.64], [10.77, 9.69, 6.64], [4.64, 9.91, 10.09], [2.66, 2.35, 10.54], [4.74, 0.9, 2.63], [2.18, 2.02, 4.65], [6.87, 10.73, 7.95], [10.02, 8.43, 3.86], [6.85, 7.28, 9.85], [5.71, 2.67, 9.01], [7.82, 3.49, 3.51], [0.13, 4.22, 4.44], [6.38, 5.16, 6.64], [8.95, 5.87, 1.37], [9.27, 6.6, 6.91], [6.71, 6.77, 3.91], [7.43, 10.21, 4.9], [10.52, 2.67, 1.48], [5.3, 2.12, 5.68]], "La": [[1.7, 9.75, 1.01], [1.27, 4.38, 7.63], [5.07, 4.28, 1.48], [3.01, 6.26, 4.54]], "O": [[5.41, 6.23, 0.1], [2.19, 4.15, 5.05], [1.87, 5.43, 9.77], [6.52, 8.68, 3.53], [6.78, 3.27, 10.65], [0.68, 2.51, 3.29], [6.34, 2.5, 2.46], [3.29, 6.61, 7.63], [6.5, 0.08, 1.88], [5.21, 3.67, 7.29], [8.0, 5.58, 10.41], [0.03, 9.38, 10.21], [4.11, 2.51, 3.93], [8.06, 5.01, 7.66], [10.17, 4.4, 0.42], [8.47, 7.85, 0.34], [8.79, 2.04, 2.35], [9.57, 4.44, 2.84], [3.22, 6.01, 1.11], [0.51, 2.58, 5.93], [10.19, 5.67, 8.69], [2.87, 8.15, 2.81], [1.72, 10.74, 5.86], [3.38, 1.8, 6.26], [6.48, 9.35, 6.44], [7.88, 6.1, 5.4], [4.93, 6.34, 2.98], [0.61, 9.55, 2.96], [7.21, 5.21, 2.51], [0.84, 8.34, 5.19], [9.18, 2.17, 10.56], [5.67, 0.45, 4.44], [10.2, 2.91, 8.26], [10.75, 6.91, 0.77], [1.09, 5.65, 3.12], [5.38, 6.59, 5.57], [5.21, 1.12, 7.68], [6.16, 0.7, 9.92], [0.69, 0.16, 8.16], [7.59, 2.56, 8.27], [3.55, 8.09, 10.36], [2.8, 0.41, 3.35], [3.71, 9.62, 8.03], [9.6, 0.22, 5.64], [9.02, 3.28, 5.12], [4.18, 2.0, 1.02], [4.1, 9.95, 1.34], [9.09, 8.49, 5.66], [8.77, 9.91, 3.33], [0.8, 1.22, 0.36], [6.36, 3.79, 4.99], [10.71, 5.59, 5.92], [4.16, 3.9, 9.91], [7.31, 1.14, 6.13], [3.64, 8.52, 5.44], [8.67, 7.31, 2.86], [2.29, 2.45, 8.59], [1.73, 3.5, 1.12], [8.61, 10.59, 0.4], [6.07, 8.58, 0.59], [6.03, 9.01, 8.85], [5.72, 6.45, 8.25], [10.74, 8.03, 7.77], [3.07, 0.41, 9.91], [8.86, 0.1, 8.17], [8.36, 7.65, 8.51]]}}, "density": {"method": "The volume that VASP's r²SCAN+rVV10 gave after the learned potential's quench.", "known_error": "It was 4% from the measured density (root mean square) in 45 oxide glasses and dense films.", "g_per_cm3": 9.25}, "thermal_conductivity": {"method": "Calculated by the harmonic theory of Allen and Feldman, in r²SCAN+rVV10 without spin, by our plane-wave PAW DFT code. That relaxed the cell's atoms again at its volume, to 0.003 eV/Å, and found its force constants by perturbation theory, at 500 eV and Γ. They were interpolated to 4×4×4 wavevectors, with the long-ranged forces of the Born charges. A mode's diffusivity sums its couplings to the others by the heat flux, and we gave that sum's delta function a Gaussian's standard deviation of 1.1 meV, which is four spacings of the lower half of the modes. The modes have Bose–Einstein statistics, and the structure is frozen at every temperature. Anharmonicity, the long free paths of sound waves, any electrons' heat and a film's interfaces are left out.", "known_error": "It usually reads low, and it failed its check on films. For about 55 bulk oxide glasses at room temperature, it gave a median 0.8 of the measured value, and 0.65 to 1.1 for eight in ten. About a quarter of those were measured as diffusivities, which we multiplied by our own heat capacities. For 19 oxide and nitride films the median was 0.8 too, but that range was 0.5 to 1.6, and it predicted the changes between one laboratory's films no better than assuming none. In–Zn and In–Ga–Zn oxides read 0.45 to 0.75, and no oxide of Hf or Zr could be checked. Other temperatures are nearly unchecked, and the cold values can be much lower still, as Si₃N₄'s was at 100 K.", "at_300_k_w_per_m_k": 0.839, "along_x_y_and_z_at_300_k_w_per_m_k": [0.821, 0.808, 0.889], "by_temperature_w_per_m_k": {"100 K": 0.41, "150 K": 0.569, "200 K": 0.69, "250 K": 0.777, "300 K": 0.839, "400 K": 0.916, "500 K": 0.958, "600 K": 0.983}}, "dielectric_response": {"method": "Perturbation theory in r²SCAN+rVV10 by our DFT code, on a shifted 2×2×2 mesh, with the ions' part from the harmonic modes at Γ. One soft mode can dominate that part in a cell.", "known_error": "These weren't themselves checked against measurements. In 356 oxide cells both constants were a median 2% above those of a method in VASP, whose static constant erred by about 25% against measured oxides. That one was 1.6 to 1.8 times too high for five of nine films with much La or Zr, and only 0.4 to 0.6 of the four highest measured constants, those of Nb₂O₅, SrTa₂O₆, LaLuO₃ and a bismuth borate.", "electronic_dielectric_constant": 4.43, "static_dielectric_constant": 19.9, "mean_born_charges_e": {"Hf": 4.95, "La": 4.33, "O": -2.51}}, "run_times": ["r²SCAN+rVV10 relaxation, perturbation theory with a field and Allen–Feldman sums in our DFT code (100 atoms): 884 s on 16 vCPUs (AMD EPYC)."]}